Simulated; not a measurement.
{"formula": "Ag2Te2S", "space_group": "C2/m", "property": "band gap", "method": {"name": "HSE06, without phonons or spin–orbit coupling, but for the values that name the coupling", "program": "dft", "known_error": "In our tests HSE06 closed several narrow gaps, of up to 0.3 eV, and an optical one of 0.75 eV. A zero can also be false where the real crystal has a lower symmetry."}, "notes": ["The calculation keeps the crystal's symmetry, so it could miss a gap that needs orbitals or charges to order, or atoms to pair."], "values": {"band_gap_eV": 0.0, "band_gap_with_spin_orbit_eV": 0.0}, "structure": {"cell": {"a": 17.486, "b": 4.257, "c": 7.186, "beta": 90.81}, "sites": [["Ag", "4i", 0.0667, 0, 0.1145], ["Ag", "4i", 0.3352, 0, 0.3199], ["Te", "4i", 0.0525, 0, 0.6458], ["Te", "4i", 0.2753, 0, 0.6987], ["S", "4i", 0.3653, 0, 0.9591]], "relaxed_in": "r²SCAN+rVV10", "starting_structure": "a calculated one from the Alexandria database"}, "ground_state": {"method": "r²SCAN+rVV10", "program": "dft", "energy_above_hull_meV_per_atom": 72, "band_gap_eV": 0.0, "band_gap_with_spin_orbit_eV": 0.0, "magnetic_order": "none"}, "notes_on_the_results": {"notes": ["When HSE06 is made self-consistent with spin–orbit coupling, there is still no gap."]}, "run_times": {"this_property": ["HSE06 single point with band energies (10 atoms, 80 k-points, bands at 8 k-points): 4.3 min on 16 vCPUs (AMD EPYC).", "HSE06 single point (10 atoms, 80 k-points): 2.4 min on 16 vCPUs (AMD EPYC).", "r²SCAN+SOC single point with band energies (10 atoms, 135 k-points, with a search for the band edges over many further k-points): 32 s on 16 vCPUs (AMD EPYC).", "HSE06+SOC single point with band energies (10 atoms, 80 k-points, bands at 3 k-points): 55 min on 32 vCPUs (AMD EPYC).", "r²SCAN single point (10 atoms, 36 k-points): 8 s on 4 vCPUs (AMD EPYC).", "r²SCAN single point (10 atoms, 360 k-points): 13 s on 16 vCPUs (AMD EPYC).", "r²SCAN single point with band energies (10 atoms, 162 k-points, bands at 241 k-points): 13 s on 16 vCPUs (AMD EPYC).", "Together these used 31 vCPU-hours."]}}